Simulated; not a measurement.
{"formula": "HfZrO4", "space_group": "I4_1md", "property": "lattice thermal conductivity", "of": {"temperature_K": 300}, "method": {"name": "the phonons' Boltzmann equation with three-phonon, four-phonon and isotope scattering, and wave-like tunnelling between branches, on forces from r²SCAN", "program": "The DFT code, phono3py 4.13 and FourPhonon 1.3, with our own scripts for the force constants", "known_error": "In our test of r²SCAN near 300 K on 44 crystals that are bonded in three dimensions, it lay typically 13% above single crystals' measured values and 50% above polycrystals', and one in ten was off by a factor of 2."}, "notes": ["Hf and Zr are ordered here on sites with like surroundings, over which a real sample may mix them at random. The conductivity is the ordered model's. Scattering by disorder is left out, so the disordered alloy's may be several times lower, above all where it mixes unlike masses.", "The conductivity is a mean over directions, for the perfect lattice as it is at 0 K, whether or not that survives to this temperature.", "The force constants were fitted to the forces in 118 randomly displaced supercells, with Born charges found by perturbation theory with r²SCAN.", "The strongest bonds set the cubic forces' share, which says little of a loosely held atom.", "The carriers' medians are weighted by the heat that each mode carries, and that of the free path needn't be the product of the other two. These medians follow whichever modes still carry the heat, so more scattering can raise them.", "Branches are counted from the lowest at each wavevector.", "The phonons' mesh has 686 wavevectors, and a listed mode's share of the heat is that of all its equivalent wavevectors together. The modes nearest Γ also stand for the longer waves that the mesh misses, so their shares, and those of the lowest frequencies, depend on the mesh.", "Tunnelling between branches is in the conductivity, and is left out of the shares of the heat and of the medians.", "The grains' walls are taken to scatter every phonon. The values by axis within one grain have the bulk crystal's tunnelling.", "An element's sites are numbered in the order in which the structure lists them.", "Wavevectors q are in the reciprocal axes of the conventional cell.", "The values leave out spin–orbit coupling.", "The remaining notes are on the crystal's structure and ground state.", "The gap in r²SCAN is typically 20 to 30% too narrow, by our tests."], "values": {"conductivity_W_per_m_K": 15, "conductivity_by_axis_W_per_m_K": {"a": 13, "b": 13, "c": 19}, "isotopically_pure_conductivity_W_per_m_K": 15, "conductivity_in_100_nm_grains_W_per_m_K": 9.3, "conductivity_by_axis_within_one_100_nm_grain_W_per_m_K": {"a": 8.2, "b": 8.2, "c": 11}, "frequency_below_which_heat_is_carried_in_100_nm_grains_cm-1": {"50%": 108, "90%": 279}, "percent_of_heat_by_the_lowest_three_branches_in_100_nm_grains": 42, "lattice_thermal_diffusivity_mm2_per_s": 6.0, "isochoric_heat_capacity_MJ_per_m3_K": 2.52, "heat_carriers": {"median_free_path_nm": 44, "median_speed_km_per_s": 3.4, "median_lifetime_ps": 11, "percent_of_heat_capacity_that_carries_half_the_heat": 1.4}, "frequency_below_which_heat_is_carried_cm-1": {"50%": 72, "90%": 228}, "percent_of_heat_by_frequency_cm-1": {"0 to 50": 26, "50 to 100": 35, "100 to 150": 21, "150 to 200": 6, "200 to 250": 4, "250 to 300": 3, "over 300": 5}, "percent_of_heat_by_branch": {"1": 28, "2": 20, "3": 12, "4": 3, "5": 12, "6": 7, "7 to 36": 17}, "modes_that_carry_the_most_heat": [{"branch": 2, "at": "q = (1/7, 0, 0)", "equivalent_wavevectors": 4, "frequency_cm-1": 25, "speed_km_per_s": 3.5, "lifetime_ps": 230, "percent_of_heat": 5.3}, {"branch": 1, "at": "q = (1/7, 0, 1/7)", "equivalent_wavevectors": 8, "frequency_cm-1": 30, "speed_km_per_s": 3.0, "lifetime_ps": 130, "percent_of_heat": 4.1}, {"branch": 1, "at": "q = (1/7, 0, 0)", "equivalent_wavevectors": 4, "frequency_cm-1": 15, "speed_km_per_s": 2.1, "lifetime_ps": 390, "percent_of_heat": 3.5}, {"branch": 3, "at": "q = (0, 0, 1/7)", "equivalent_wavevectors": 2, "frequency_cm-1": 59, "speed_km_per_s": 7.9, "lifetime_ps": 52, "percent_of_heat": 3.4}, {"branch": 3, "at": "q = (1/7, 0, 0)", "equivalent_wavevectors": 4, "frequency_cm-1": 52, "speed_km_per_s": 7.0, "lifetime_ps": 26, "percent_of_heat": 2.4}, {"branch": 2, "at": "q = (1/7, 0, 1/7)", "equivalent_wavevectors": 8, "frequency_cm-1": 45, "speed_km_per_s": 4.1, "lifetime_ps": 41, "percent_of_heat": 2.4}, {"branch": 1, "at": "q = (0, 0, 1/7)", "equivalent_wavevectors": 2, "frequency_cm-1": 27, "speed_km_per_s": 3.4, "lifetime_ps": 190, "percent_of_heat": 2.3}, {"branch": 2, "at": "q = (0, 0, 1/7)", "equivalent_wavevectors": 2, "frequency_cm-1": 27, "speed_km_per_s": 3.4, "lifetime_ps": 190, "percent_of_heat": 2.3}], "heat_capacity_weighted_anharmonic_linewidth_percent_of_frequency": 1.7, "cubic_forces_at_classical_thermal_displacements_percent_of_harmonic": 14, "four_phonon_percent_of_heat_carrying_phonons_scattering": 6, "tunnelling_percent_of_conductivity": 4}, "structure": {"cell": {"a": 6.863, "c": 6.478}, "sites": [["Hf", "4a", 0, 0, 0], ["Zr", "4a", 0, 0, 0.5], ["O", "8b", 0, 0.1942, 0.7518], ["O", "8b", 0, 0.195, 0.2479]], "relaxed_in": "r²SCAN", "starting_structure": "a calculated one from the Alexandria database"}, "ground_state": {"method": "r²SCAN", "program": "dft", "energy_above_hull_meV_per_atom": 52, "magnetic_order": "none"}, "notes_on_the_results": {"notes": ["The conductivity would be 6% higher without four-phonon scattering, and 2% higher in the relaxation-time approximation.", "Our own correction for the longest sound waves, which phono3py's mesh samples poorly, gives 13% of the conductivity.", "Tunnelling isn't calculated again for the mean values without four-phonon scattering, with one isotope of each element and in grains, but is held at 0.58 W/(m K).", "By the fitted force constants, the lowest optical mode at Γ is 72 cm⁻¹, moving the atoms mostly perpendicular to c, with 43% of its kinetic energy on Hf, 38% on Zr and 19% on O (10% on O1); and the lowest mode of the waves that double the cell, at the zone-boundary point q = (0, 0, 1), is 57 cm⁻¹, moving the atoms mostly perpendicular to c, with 63% of its kinetic energy on Hf and 31% on Zr.", "A separate calculation of its harmonic spectrum, by frozen waves, found no imaginary mode at its own wavevectors.", "The remaining notes are on the crystal's structure and ground state.", "Another structure of this formula, one from the Materials Project in space group I4_1md too but with its atoms arranged differently, lies 14 meV per atom below the crystal."]}, "run_times": {"this_property": ["Drawing of randomly displaced supercells: 2 s on 4 vCPUs (Intel Xeon).", "r²SCAN single point, 62 runs: from 18 s (36 atoms, 2×2×2 k-mesh) to 59 s (48 atoms, 2×2×2 k-mesh) on 4 vCPUs (AMD EPYC), summing to 34 min.", "r²SCAN single point, 60 runs: from 12 s (60 atoms, 6 k-points) to 24 s (60 atoms, 2×2×2 k-mesh) on 16 vCPUs (AMD EPYC), summing to 17 min.", "r²SCAN DFPT permittivity and Born charges with their ground state (12 atoms, 4×4×4 k-mesh, further k-points of its own for the field's response): 34 s on 4 vCPUs (AMD EPYC).", "phono3py and FourPhonon, phonon Boltzmann transport with three-phonon scattering and randomly sampled four-phonon processes, after a fit of force constants to given forces (12 atoms, 686 three-phonon q-points): 3.8 min on 16 vCPUs (AMD EPYC).", "Together these used 7.9 vCPU-hours."]}}